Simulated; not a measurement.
{"title": "Electromigration barriers: the Si adatom on ZrSi(010)", "crystal": {"formula": "ZrSi", "structure": "CrB type", "space group": "Cmcm (63)", "r²SCAN conventional cell's edges in Å, and its angles": [3.769, 9.945, 3.76, 90.0, 90.0, 90.0]}, "face": "An ideal cut, bare and relaxed, with no search for a reconstruction or segregation. It has Si outermost. Of this plane's 4 ideal cuts it's the lowest in r²SCAN, at the exact composition. Those cuts are all between whole layers. A face with only part of its top layer wasn't among them, and can be lower.", "method": "Plane-wave PAW DFT, in a periodic slab of 64 atoms, 8.4 Å thick, with its lowest layers held, about 15 Å of vacuum and a dipole correction, at the perfect crystal's lattice at 0 K, with no spin–orbit coupling or zero-point energy. The learned potential PET-MAD proposed the starting structures, and gives none of the values. Structures and vibrations are r²SCAN's, without spin, with 0.25 eV of Gaussian smearing and k-points about 0.21 Å⁻¹ apart. Energies are single points on an interpolated mesh that is twice as fine, extrapolated from 0.15 eV of smearing to none, each with a search for lower electronic and magnetic states at 0.42 Å⁻¹. PBEsol and RPBE take those structures, scaled to their own volumes of the crystal. The smooth cutoff's middle is 360 eV in r²SCAN and 360 eV in the others. The vibrations of form 2 were run separately, in 1 minute on an H100, and aren't among its listed runs.", "lab_check": "This method missed its lab check. The main method differed from 11 measured barriers of a metal's own adatom, on faces of Al, Cu, Ir, Rh and W, by 22% on average (9 too high), and gave no value for 1 more. Our limit for passing is 20%. Vacancies, formation energies and compounds' faces are unchecked.", "our_tests": "In r²SCAN, on pure metals, larger slabs moved 47 defects' easiest barriers on average by 5% of their mean size (0.29 eV at most, and 8 by over 10%), their formation energies by 10% (0.22 eV, and 22), and 39 activation energies by 4% (0.28 eV, and 7). Denser k-points moved barriers and activation energies by under 1% on average, and δD's prefactor by up to twofold. Compounds' faces weren't tested so. A search can miss a lower form or route. ", "about": "As this defect travels it carries 1 Si atom with it. A migration barrier is the highest saddle of the lowest route found on which the defect advances without end, over the lowest form that has the same atoms, which needn't lie on that route. How much it carries depends on its number too, so the activation energy adds its formation energy, with atoms taken from or given to the bulk. That is an effective energy at 300 °C, with the chemical potentials that the bulk's single defects set at the exact composition. δD is its number per area in equilibrium, with its vibrations' entropy, times its diffusion coefficient and an atom's volume, on a terrace with no steps or thermal expansion. Neither δD nor the activation energy is given where it forms for under 0.15 eV in this slab, since a face with so cheap a defect wouldn't stay as it was cut. Rates are from classical harmonic transition-state theory, with the forms in equilibrium with each other, and are poor for barriers under about 0.15 eV. All methods use r²SCAN's vibrations of all the free atoms, in which any mode under 0.5 THz counts as that, but for a saddle's unstable one. Diffusion is that of a walk on the listed hops. A hop with no prefactor of its own takes that of r²SCAN's limiting one, and a form with no vibrations of its own takes the entropy of r²SCAN's lowest. The walk's count of parallel paths can be threefold off. The temperatures stand for a working chip, an accelerated test and the hottest step in making its wiring, at zero pressure. The current's force isn't calculated here. Lengths are in Å, volumes in Å³, charges in e and moments in μB. Bader charges are rough, and are left out where the program found their basins unstable.", "search": {"about": "The potential tried the extra atom's hops, alone and in exchange with a neighbour. The defect could have at most two further misplaced atoms or empty sites, within about 5 Å, and no deeper than 1.6 Å. That width left out its displaced neighbours. It sought no saddle over 7 eV. r²SCAN screened the likely hops by single points, and refined the lowest routes by climbing-image elastic bands.", "on the potential": {"forms": 4, "elastic bands": 22}, "in r²SCAN": {"single points": 7, "relaxations": 2, "elastic bands": 1}}, "effective formation energy of its lowest form, eV": {"PBEsol": 0.6}, "supercell": [[7.5203, -7.5379, 0.0], [7.5203, 7.5379, 0.0], [0.0, 0.0, 23.0]], "top layers of the clean face, in r²SCAN": {"Si": {"mean Bader charge": -1.45}, "Zr": {"mean Bader charge": 1.44}}, "forms, with energies over each method's lowest": [{"form": 1, "energy, eV": {"r²SCAN": 0.0, "PBEsol": 0.0, "RPBE": 0.0}, "in r²SCAN": {"parts": [{"part": "Si adatom", "height over the top": 1.53, "straight beneath": "Zr, 7.1 down", "neighbours": {"Si": "2 at 2.36", "Zr": "2 at 2.81"}, "Bader charge": -0.27}], "structure": {"elements, in order": "Si8Zr8Si25Zr24", "positions": [[8.4603, -5.6534, 6.5], [4.7002, -1.8845, 6.5], [4.7002, 1.8845, 6.5], [12.2205, -1.8845, 6.5], [8.4603, -1.8845, 6.5], [8.4603, 1.8845, 6.5], [8.4603, 5.6534, 6.5], [12.2205, 1.8845, 6.5], [2.8201, 0.0, 7.1681], [6.5803, -3.769, 7.1681], [6.5803, 0.0, 7.1681], [6.5803, 3.769, 7.1681], [10.3404, -3.769, 7.1681], [10.3404, 0.0, 7.1681], [10.3404, 3.769, 7.1681], [14.1006, 0.0, 7.1681], [2.8173, 0.0028, 9.9218], [0.9397, 0.0068, 11.5663], [2.794, 1.8842, 14.9311], [6.5829, -3.7718, 9.9218], [4.705, -3.7711, 11.5519], [6.5688, -1.8587, 14.8663], [6.5773, 0.0017, 9.9127], [4.6949, 0.0022, 11.5519], [6.5624, 1.8848, 14.87], [6.5772, 3.7674, 9.9127], [4.6949, 3.7668, 11.5518], [6.5684, 5.6277, 14.8663], [10.3376, -3.7718, 9.9218], [8.4601, -3.7759, 11.5665], [10.3511, -1.8591, 14.8663], [10.3432, 0.0017, 9.9127], [8.4601, 0.0078, 11.5497], [10.3581, 1.8846, 14.87], [10.3432, 3.7674, 9.9127], [8.4601, 3.7611, 11.5495], [2.8315, -1.9098, 14.8662], [14.1031, 0.0027, 9.9217], [12.2254, 0.002, 11.5519], [6.6052, -5.6539, 14.931], [0.9394, 1.8844, 16.3978], [8.4602, -5.6534, 9.3051], [2.8262, 1.8845, 12.165], [0.9396, -0.0588, 14.3637], [4.7001, -1.8844, 9.2917], [6.5716, -1.8717, 12.127], [4.7017, -3.7575, 14.3313], [4.6943, 1.8845, 9.2987], [6.5735, 1.8845, 12.1323], [4.6983, -0.0111, 14.3313], [12.2203, -1.8845, 9.2917], [6.5716, 5.6405, 12.1268], [4.698, 3.7802, 14.3313], [8.4603, -1.8864, 9.3044], [10.3486, -1.8718, 12.127], [8.4597, -3.7105, 14.3636], [8.4603, 1.8845, 9.2948], [10.3467, 1.8845, 12.1324], [8.4601, 0.0181, 14.3457], [8.4603, 5.6555, 9.3044], [2.8283, -1.8973, 12.1267], [8.4602, 3.7511, 14.3456], [12.2262, 1.8845, 9.2987], [6.5736, -5.6534, 12.165], [12.2216, -0.0116, 14.3314]]}}}, {"form": 2, "energy, eV": {"r²SCAN": 0.1, "PBEsol": 0.09, "RPBE": 0.09}, "in r²SCAN": {"parts": [{"part": "Si adatom", "height over the top": 1.54, "straight beneath": "Si, 6.5 down", "neighbours": {"Si": "2 at 2.37", "Zr": "2 at 2.81"}}], "its vibrations' entropy over form 1's, in k": 0.4, "its share of these defects at 300 °C": 0.17}}], "hops, with energies likewise": [{"hop": 1, "from form": 2, "to form": 1, "moves": ["Si goes 2.66 Å"], "saddle, eV": {"r²SCAN": 1.0, "PBEsol": 0.94, "RPBE": 0.9}, "r²SCAN Vineyard prefactor from form 1, THz": 9.2}], "directions": {"along [001]": {"the hops in one period of r²SCAN's route, each in some orientation and sense": [1, 1], "limiting hop": {"r²SCAN": 1, "PBEsol": 1, "RPBE": 1}, "migration barrier, eV": {"r²SCAN": 1.0, "PBEsol": 0.94, "RPBE": 0.9, "spread": "0.10 eV, or 11% of their mean size"}, "activation energy, with its formation, eV": {"r²SCAN": 1.57, "PBEsol": 1.54, "RPBE": 1.36, "spread": "0.21 eV, or 14% of their mean size"}, "rates": {"r²SCAN unstable mode, i THz": 3.6, "r²SCAN Vineyard prefactor from form 1, in the fixed cell, THz": 9.2, "log10 of the passages over one such saddle each way, per second, over the number of defects in the lowest form": {"100 °C": {"r²SCAN": -0.6, "PBEsol": 0.3, "RPBE": 0.8, "spread": 1.4}, "300 °C": {"r²SCAN": 4.1, "PBEsol": 4.7, "RPBE": 5.0, "spread": 0.9}, "400 °C": {"r²SCAN": 5.4, "PBEsol": 6.0, "RPBE": 6.2, "spread": 0.8}}}, "log10 of the defect's own diffusion coefficient at 300 °C, in cm²/s": {"r²SCAN": -10.8, "PBEsol": -10.2, "RPBE": -9.9}, "log10 of δD, in cm³/s": {"100 °C": {"r²SCAN": -30.8, "PBEsol": -30.4, "RPBE": -28.0, "spread": 2.8}, "300 °C": {"r²SCAN": -23.4, "PBEsol": -23.1, "RPBE": -21.6, "spread": 1.8}, "400 °C": {"r²SCAN": -21.4, "PBEsol": -21.1, "RPBE": -19.8, "spread": 1.6}}, "limiting saddle, in r²SCAN": {"moving atoms": [{"element": "Si", "off the straight line": 0.22, "neighbours": {"Si": "1 at 2.27, 1 at 3.37, 1 at 3.44", "Zr": "1 at 2.66"}, "Bader charge": -0.07}], "structure": {"elements, in order": "Si8Zr8Si25Zr24", "positions": [[8.4603, -5.6534, 6.5], [4.7002, -1.8845, 6.5], [4.7002, 1.8845, 6.5], [12.2205, -1.8845, 6.5], [8.4603, -1.8845, 6.5], [8.4603, 1.8845, 6.5], [8.4603, 5.6534, 6.5], [12.2205, 1.8845, 6.5], [2.8201, 0.0, 7.1681], [6.5803, -3.769, 7.1681], [6.5803, 0.0, 7.1681], [6.5803, 3.769, 7.1681], [10.3404, -3.769, 7.1681], [10.3404, 0.0, 7.1681], [10.3404, 3.769, 7.1681], [14.1006, 0.0, 7.1681], [2.822, 0.0054, 9.9267], [0.9439, 0.0082, 11.5355], [2.8906, 1.939, 14.9079], [6.579, -3.7714, 9.9244], [4.6948, -3.7728, 11.5678], [6.5853, -1.8851, 14.8829], [6.5817, -0.0045, 9.9181], [4.7027, 0.0006, 11.5586], [6.5724, 1.8728, 14.8639], [6.5837, 3.7709, 9.9131], [4.703, 3.7653, 11.5369], [6.5554, 5.6268, 14.8716], [10.3402, -3.7777, 9.9196], [8.4618, -3.7746, 11.559], [10.3307, -1.898, 14.8664], [10.3417, -0.0039, 9.9138], [8.4595, -0.0069, 11.5532], [10.3383, 1.8794, 14.8634], [10.3403, 3.7708, 9.9185], [8.4657, 3.7712, 11.5523], [2.7955, -1.9004, 14.9176], [14.0976, 0.0085, 9.9142], [12.2203, 0.0012, 11.5524], [6.5619, -5.6804, 14.9153], [1.8598, 0.8572, 16.6114], [8.4558, -5.6523, 9.2937], [2.8274, 1.8848, 12.1601], [0.8868, -0.0622, 14.3171], [4.7005, -1.8841, 9.2999], [6.5753, -1.8921, 12.143], [4.697, -3.7747, 14.3754], [4.7043, 1.8818, 9.2953], [6.5872, 1.8836, 12.127], [4.7181, -0.0213, 14.3379], [12.221, -1.8855, 9.2909], [6.5782, 5.6507, 12.1281], [4.7347, 3.7956, 14.2978], [8.4615, -1.8896, 9.2976], [10.3422, -1.8873, 12.1322], [8.4417, -3.7632, 14.3413], [8.4622, 1.8822, 9.2969], [10.3364, 1.8803, 12.1358], [8.4552, -0.0092, 14.3492], [8.4629, 5.659, 9.2997], [2.8256, -1.8819, 12.1553], [8.4504, 3.7547, 14.3416], [12.2171, 1.8858, 9.2946], [6.5772, -5.6491, 12.1531], [12.2064, -0.0143, 14.3419]]}}}, "across [001]": {"the hops in one period of r²SCAN's route, each in some orientation and sense": [1, 1], "limiting hop": {"r²SCAN": 1, "PBEsol": 1, "RPBE": 1}, "energies and rates": "the same as along [001]", "log10 of the defect's own diffusion coefficient at 300 °C, in cm²/s": {"r²SCAN": -10.8, "PBEsol": -10.2, "RPBE": -9.9}, "log10 of δD, in cm³/s": {"100 °C": {"r²SCAN": -30.8, "PBEsol": -30.4, "RPBE": -28.0, "spread": 2.8}, "300 °C": {"r²SCAN": -23.4, "PBEsol": -23.1, "RPBE": -21.6, "spread": 1.8}, "400 °C": {"r²SCAN": -21.4, "PBEsol": -21.1, "RPBE": -19.8, "spread": 1.6}}}}, "for reference, copper's adatom on (111), calculated alike": {"migration barrier, eV": {"r²SCAN": 0.05, "PBEsol": 0.05, "RPBE": 0.05}, "activation energy, with its formation, eV": {"r²SCAN": 0.94, "PBEsol": 0.99, "RPBE": 0.75}}, "run_times": ["r²SCAN relaxation of the crystal, and its stresses in each functional, in the DFT code (4 atoms): 122 s on 16 vCPUs (AMD EPYC).", "r²SCAN relaxation of the clean face in the DFT code (8 atoms): 14 s on 16 vCPUs (Intel Xeon).", "r²SCAN relaxation, 3 runs (64 to 65 atoms): 10 to 19 s each on one H100.", "r²SCAN single point, with a search for lower electronic states, in the DFT code, 4 runs (64 to 65 atoms): 110 to 357 s each on 16 vCPUs (AMD EPYC, Intel Xeon).", "PBEsol single point, with a search for lower electronic states, in the DFT code (64 atoms): 13 s on one H100.", "RPBE single point, with a search for lower electronic states, in the DFT code (64 atoms): 15 s on one H100.", "r²SCAN vibrations in the DFT code (64 atoms): 23 s on one H100.", "search for forms and paths on a learned potential (65 atoms): 210 s on 16 vCPUs (AMD EPYC).", "r²SCAN single points on proposed structures in the DFT code, 2 runs (65 atoms): 9 to 19 s each on one H100.", "r²SCAN climbing-image elastic band in the DFT code (65 atoms): 22 s on one H100.", "PBEsol single point, with a search for lower electronic states, in the DFT code, 3 runs (65 atoms): 40 to 154 s each on 16 vCPUs (AMD EPYC, Intel Xeon).", "RPBE single point, with a search for lower electronic states, in the DFT code, 3 runs (65 atoms): 72 to 267 s each on 16 vCPUs (AMD EPYC, Intel Xeon).", "r²SCAN vibrations, for some of the atoms, in the DFT code, 6 runs (65 atoms): 43 to 80 s each on one H100."]}